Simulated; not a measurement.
{"formula": "La3RhIn5", "space_group": "P-62m", "property": "vacancy", "of": {"defect": "La vacancy", "charge": 0}, "method": {"name": "r²SCAN supercell, relaxed in a fixed cell", "program": "dft", "known_error": "In 25 pure metals the vacancy's energy was 0.3 eV from the measured one on average and up to 1.1 eV off; no alloy or metallic compound was checked, and of magnetic compounds only two oxides, whose O vacancies were 0.3 and 0.9 eV too high."}, "notes": ["It is in a supercell of 54 atoms that repeats every 9.5 Å.", "In the compound the chemical potential of La is at most its element's, and wherever it is lower, the vacancy costs less by as much."], "structure": {"cell": {"a": 7.645, "c": 4.766}, "sites": [["La", "3f", 0.3867, 0, 0], ["Rh", "1a", 0, 0, 0], ["In", "2d", "1/3", "2/3", 0.5], ["In", "3g", 0.7676, 0, 0.5]], "relaxed_in": "r²SCAN", "starting_structure": "a calculated one from the Alexandria database"}, "values": {"formation_energy_with_its_atom_put_in_its_element_eV": 3.55, "the_same_with_no_atom_moved_eV": 3.74, "element_as": "double hcp La (space group P6_3/mmc)", "change_of_net_moment_muB": 0.0}, "ground_state": {"method": "r²SCAN", "program": "dft", "energy_above_hull_meV_per_atom": 0, "magnetic_order": "none"}, "notes_on_the_results": {"notes": ["Relaxing moves the nearest atoms: 1 Rh by 0.25 Å outwards; 8 In by 0.09 Å inwards.", "A learned potential (PET-OMat) gave DFT its first guess, and found no other low minimum by pushing the atoms around this vacancy."]}, "run_times": {"this_property": ["The learned potential PET-OMat, relaxations of a supercell with a vacancy (53 atoms, 1 defect position): 28 s on 16 vCPUs (AMD EPYC).", "r²SCAN relaxation in a fixed cell, 2 runs (12 k-points, 4 steps): 41 s (53 atoms) and 65 s (54 atoms) on 16 vCPUs.", "r²SCAN single point, 4 runs (53 atoms): from 21 s (12 k-points) to 2.7 min (150 k-points) on 16 vCPUs (AMD EPYC), summing to 5.5 min.", "r²SCAN single point, 2 runs (9 atoms): 26 s (72 k-points) and 98 s (900 k-points) on 4 vCPUs (Intel Xeon).", "Together these used 2.2 vCPU-hours.", "Its runs, timed or not, include those on the perfect crystal, but not any shared ones behind its element's energy."]}}